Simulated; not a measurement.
{"formula": "InSe", "space_group": "C2/m", "property": "infrared spectrum", "method": {"name": "r²SCAN+rVV10, from the harmonic vibrations at Γ and the Born charges, with the response to a field in r²SCAN", "program": "dft", "known_error": "In our tests of r²SCAN on 200 measured infrared and Raman lines of 41 crystals, half of the frequencies were within 1.6% and nine in ten within 7%, soft ones worst, but no intensity was compared with a measurement."}, "notes": ["The lines are at their harmonic, transverse frequencies. Stability away from Γ wasn't calculated. Intensities are areas, averaged over directions and for a mole of the formula as it's written. A relative one has the largest as 100, and is null where symmetry forbids the line. Brackets give the direction of the field that is absorbed. Only the main shares of the kinetic energy are given. A line with no motion named may still stretch bonds.", "The remaining notes are on the crystal's structure and ground state.", "The gap in r²SCAN+rVV10 is typically 20 to 30% too narrow, by our tests."], "caution": "Some of these results are doubtful; see the notes after them.", "values": {"infrared_active_lines": 3, "strongest_line_cm-1": 151, "its_intensity_km_per_mol": 179, "total_intensity_km_per_mol": 444, "highest_polar_longitudinal_frequency_cm-1": 203, "lines": [{"frequency_cm-1": 61, "symmetry": "Ag", "relative_intensity": null, "raman_active": true, "kinetic_energy": "In 79%, Se 21%"}, {"frequency_cm-1": 67, "symmetry": "Bg", "relative_intensity": null, "raman_active": true, "kinetic_energy": "In 80%, Se 20%"}, {"frequency_cm-1": 143, "symmetry": "Ag", "relative_intensity": null, "raman_active": true, "kinetic_energy": "Se 69%, In 31%"}, {"frequency_cm-1": 145, "symmetry": "Bu (⊥ b)", "relative_intensity": 95, "raman_active": false, "kinetic_energy": "Se 59%, In 41%", "motion": "stretches In–Se"}, {"frequency_cm-1": 151, "symmetry": "Au (∥ b)", "relative_intensity": 100, "raman_active": false, "kinetic_energy": "Se 59%, In 41%", "motion": "stretches In–Se"}, {"frequency_cm-1": 171, "symmetry": "Bg", "relative_intensity": null, "raman_active": true, "kinetic_energy": "Se 80%, In 20%", "motion": "stretches In–Se"}, {"frequency_cm-1": 171, "symmetry": "Bu (⊥ b)", "relative_intensity": 53, "raman_active": false, "kinetic_energy": "Se 59%, In 41%", "motion": "stretches In–Se"}, {"frequency_cm-1": 173, "symmetry": "Ag", "relative_intensity": null, "raman_active": true, "kinetic_energy": "Se 79%, In 21%"}, {"frequency_cm-1": 220, "symmetry": "Ag", "relative_intensity": null, "raman_active": true, "kinetic_energy": "In 69%, Se 31%", "motion": "stretches In–Se"}]}, "structure": {"cell": {"a": 11.752, "b": 4.106, "c": 4.711, "beta": 110.35}, "sites": [["In", "4i", 0.1131, 0, 0.4644], ["Se", "4i", 0.3424, 0, 0.8506]], "relaxed_in": "r²SCAN+rVV10", "starting_structure": "a calculated one from the Materials Project"}, "ground_state": {"method": "r²SCAN+rVV10", "program": "dft", "energy_above_hull_meV_per_atom": 14, "magnetic_order": "none"}, "notes_on_the_results": {"notes": ["By symmetry, the optical modes are 4Ag + 2Bg, seen in Raman spectra alone; and Au + 2Bu, seen in infrared spectra alone.", "The second strongest line, at 145 cm⁻¹, is 95% as strong as the strongest, so a small error could make them change places.", "The Born charges, as means over directions and each element's atoms, are 2.64 for In and −2.64 for Se.", "The remaining notes are on the crystal's structure and ground state.", "The crystal lies 14 meV per atom above another structure of this formula, one from the Materials Project in space group R3m."]}, "run_times": {"this_property": ["r²SCAN+rVV10 finite-difference Γ-point phonons with their ground state (4 atoms, 147 k-points): 1.7 min on 16 vCPUs (AMD EPYC).", "r²SCAN DFPT permittivity and Born charges with their ground state (4 atoms, 147 k-points, 1,440-point k-mesh for the field's response in a reduced basis): 4.8 min on 16 vCPUs (AMD EPYC).", "Together these used 1.8 vCPU-hours."]}}